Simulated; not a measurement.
{"formula": "Pt2NbGe", "space_group": "Pmma", "property": "plasma frequency and Fermi velocity", "method": {"name": "r²SCAN", "program": "The DFT code and BoltzTraP2 26.3.1", "known_error": "In our tests on 28 metals, its plasma frequencies missed the measured ones by 13% in the median and were mostly too high, most of all in the magnets Fe and FeSn, at 1.7 and 2.6 times the measured."}, "notes": ["BoltzTraP2 interpolated the bands from 660 irreducible k-points. The sums over the Fermi surface are at 300 K, without spin–orbit coupling. The plasma frequency is Drude's, unscreened. All electrons are taken to have one mean free path λ, which isn't calculated. Correlations that make electrons heavier are left out."], "values": {"plasma_frequency_eV": 4.3, "rms_fermi_velocity_1e5_m_per_s": 4.51, "resistivity_times_mean_free_path_1e-16_ohm_m2": 13.4, "lowest_plasma_frequency_eV": 3.39, "highest_plasma_frequency_eV": 4.97, "resistivity_times_mean_free_path_along_best_axis_1e-16_ohm_m2": 10.0, "resistivity_times_mean_free_path_along_worst_axis_1e-16_ohm_m2": 18.3}, "structure": {"cell": {"a": 7.299, "b": 2.882, "c": 6.31}, "sites": [["Pt", "4i", 0.0587, 0, 0.2227], ["Nb", "2f", 0.25, 0.5, 0.9202], ["Ge", "2e", 0.25, 0, 0.553]], "relaxed_in": "r²SCAN", "starting_structure": "a calculated one from the Alexandria database"}, "ground_state": {"method": "r²SCAN", "program": "dft", "energy_above_hull_meV_per_atom": 58, "magnetic_order": "none"}, "notes_on_the_results": {"notes": ["The plasma frequency is 4.97 eV along b, 4.40 along c and 3.39 along a, with a root mean square of 4.30. On their own k-mesh, these sums have 0.58 states per eV and atom at the Fermi level.", "The resistivity times λ is 10.0 × 10⁻¹⁶ Ω m² along b, 14.6 along c and 18.3 along a, with a harmonic mean of 13.4."]}, "run_times": {"this_property": ["r²SCAN single point with band energies (8 atoms, 330 k-points, bands at 117 k-points): 21 s on 4 vCPUs (AMD EPYC).", "r²SCAN single point with band energies, 4 runs (8 atoms, 330 k-points): from 10 s (bands at 272 k-points) to 13 s (bands at 320 k-points) on 16 vCPUs (AMD EPYC), summing to 45 s.", "BoltzTraP2, band interpolation and Boltzmann transport, 3 runs (8 atoms, 7 bands): from 7 s (117 irreducible k-points) to 10 s (660 irreducible k-points) on 4 vCPUs (AMD EPYC), summing to 25 s.", "Together these used 15 vCPU-minutes."]}}